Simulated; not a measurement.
{"formula": "AlV2O4", "space_group": "I4_1/amd", "property": "surface energy and work function", "of": {"face": "(1 0 1)", "termination": "half a plane of V, with Al at 0.59 Å beneath it as cut"}, "method": {"name": "r²SCAN on a slab", "program": "dft", "known_error": "In our r²SCAN tests on four faces of Fe and Ni, work functions were 0.25 to 1.0 eV too low, and Fe's mean surface energy matched measurement; other magnets' are untested."}, "notes": ["The slab was started in the crystal's magnetic order, and no other was tried at the face.", "The surface stress is rough: in our test on one face of a metal, it went from 0.8 to 1.9 N/m with the mesh and the thickness.", "The moments are sizes, for each element's outermost atoms, however deep those lie. Each is within a sphere whose radius is about 0.4 of its atom's shortest bond, so a change in that bond at the face changes the value by that alone.", "The cut leaves half of one plane on each side, and a face that ends in a whole plane can have very different values.", "The cut breaks 10.2 V–O (2.05 to 2.09 Å) and 6.8 Al–O (1.78 Å) bonds per nm², for the two new faces together.", "In r²SCAN+U (U = 1 eV on V) the crystal is a metal. Here it's relaxed and cut without the U, since our slabs can't be started from the orbitals that it fills with one. The slab's d or f electrons may still have settled in other orbitals than the crystal's, which isn't checked directly.", "The slab's atoms weren't shaken in DFT, so any distortion that orders the orbitals at the face may have been missed. In our tests with a U on six faces whose ions have a choice of orbitals, shaking lowered two surface energies, by 12 and 23%.", "The slab is bare and stoichiometric. A learned potential (PET-OMat) chose its cut and starting positions, from which r²SCAN relaxed it. A reconstruction may have been missed, and no other thickness was tried.", "The remaining notes are on the crystal's structure and ground state.", "Without a U, r²SCAN can turn an insulating oxide or halide with moments into a metal.", "r²SCAN can give a metal moments that are too large, or that the real one lacks, and can choose the wrong order."], "caution": "The crystal's structure or ground state is in some doubt; see the notes after the results.", "values": {"surface_energy_J_per_m2": 2.22, "work_function_eV": 2.78, "tensile_surface_stress_averaged_over_directions_N_per_m": -1.1, "outer_atoms_move_out_from_slab_middle_A": {"V": -0.07}, "moment_within_spheres_of_topmost_atoms_μB": {"V": 1.82}, "their_moment_within_spheres_in_the_crystal_μB": {"V": 1.77}}, "structure": {"origin_choice": 2, "cell": {"a": 5.847, "c": 8.2}, "sites": [["Al", "4a", 0, 0.75, 0.125], ["V", "8d", 0, 0, 0.5], ["O", "16h", 0, -0.0014, 0.2496]], "relaxed_in": "r²SCAN", "starting_structure": "a calculated one from the Materials Project", "slab": {"atoms": 84, "thickness_A": 14.3, "surface_cell": {"a": 5.8, "b": 10.15, "gamma": 90.0}}}, "ground_state": {"method": "r²SCAN", "program": "dft", "energy_above_hull_meV_per_atom": 0, "magnetic_order": "antiferromagnetic"}, "notes_on_the_results": {"notes": ["Another cut of this face gives 2.25 J/m², as the mean of its two sides.", "The remaining notes are on the crystal's structure and ground state.", "The crystal's structure is within 0.1 Å of space group Fd-3m.", "In its magnetic order, a distortion strains the crystal by up to 0.8%, which is averaged out in the structure that is given."]}, "run_times": {"this_property": ["The learned potential PET-OMat, first guess at the structure, which DFT may not use (14 atoms): 10 s on 4 vCPUs (AMD EPYC).", "The learned potential PET-OMat, screening and relaxations of candidate slabs, 4 runs: from 1.7 min (at most 96 atoms, 1 face) to 4.2 min (at most 96 atoms, 12 faces) on 16 vCPUs, summing to 10 min.", "r²SCAN relaxation in a fixed cell, with its SCF unconverged, 2 runs (spin-polarised, cell with vacuum): 24 min (84 atoms, 25 k-points) and 28 min (42 atoms, 49 k-points, 1 step) on 16 vCPUs (AMD EPYC).", "r²SCAN relaxation in a fixed cell, 2 runs (spin-polarised, cell with vacuum): 26 min (42 atoms, 49 k-points, 13 steps) and 2.8 h (84 atoms, 25 k-points, 11 steps) on 32 vCPUs (AMD EPYC).", "r²SCAN relaxation in a fixed cell, 5 runs (spin-polarised, cell with vacuum): from 10 min (42 atoms, 49 k-points, 10 steps) to 63 min (84 atoms, 25 k-points, 6 steps) on 16 vCPUs, summing to 2.8 h.", "r²SCAN single point, 13 runs (spin-polarised): from 69 s (14 atoms, 1,400 k-points) to 57 min (84 atoms, 49 k-points, cell with vacuum) on 16 vCPUs, summing to 2.6 h.", "r²SCAN single point with band energies (84 atoms, 49 k-points, bands at 16 k-points, spin-polarised, cell with vacuum): 52 min on 16 vCPUs (Intel Xeon).", "Together these used 220 vCPU-hours.", "These runs were for 7 cuts of its faces together."]}}